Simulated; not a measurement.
{"formula": "Ac2CdTcO6", "space_group": "C2/m", "property": "band gap", "method": {"name": "HSE06, without phonons or spin–orbit coupling", "program": "dft", "known_error": "In our one test on a magnet of a 4d or 5d metal HSE06's gap was about 2 eV wider than the measured one, and in 44 magnetic insulators of 3d metals it missed by 0.7 eV on average."}, "notes": ["Whether the gap is direct is judged in the zone of the magnetic cell, which is twice as large as the crystal's primitive cell and folds its bands.", "Excitations within a partly filled d shell can absorb light far below this gap.", "Spin–orbit coupling, which is left out, may change this gap.", "The remaining notes are on the crystal's structure and ground state.", "r²SCAN can choose the wrong magnetic order, or give one to a crystal that really has none."], "structure": {"cell": {"a": 10.115, "b": 5.796, "c": 5.943, "beta": 124.59}, "sites": [["Cd", "2a", 0, 0, 0], ["Ac", "4i", 0.2479, 0, 0.7349], ["Tc", "2d", 0, 0.5, 0.5], ["O", "4i", 0.2683, 0, 0.1706], ["O", "8j", 0.0585, 0.2596, 0.3254]], "relaxed_in": "r²SCAN", "starting_structure": "a calculated one from the Alexandria database"}, "values": {"band_gap_eV": 3.34, "gap_type": "indirect", "least_direct_gap_eV": 3.4, "band_gap_with_spin_orbit_eV": null}, "ground_state": {"method": "r²SCAN", "program": "dft", "energy_above_hull_meV_per_atom": 0, "band_gap_eV": 2.06, "band_gap_with_spin_orbit_eV": 2.03, "magnetic_order": "antiferromagnetic"}, "notes_on_the_results": {"notes": ["HSE06 with spin–orbit coupling isn't set up here for magnets. The change that the coupling makes in r²SCAN would leave a gap of 3.32 eV, but what it does to this partly filled shell there needn't hold in HSE06."]}, "run_times": {"this_property": ["HSE06 single point with band energies (20 atoms, 24 k-points, bands at 6 k-points, spin-polarised): 59 s on 32 vCPUs (Intel Xeon)."]}}